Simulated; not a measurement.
{"formula": "Li3Mn2O5", "space_group": "P-1", "property": "magnetic ground state among collinear orders", "method": {"name": "r²SCAN+U (U = 1.7 eV on Mn)", "program": "dft", "known_error": "On oxides and halides with a U in our tests, it told rightly whether a magnet has a net moment or is an antiferromagnet in 158 of 184, missed measured ordered moments by 0.3 μB on average, and gave an order to 10 of 11 that really have none. Its competing phases and elements may have used any of our builds. Put on one zero, their energies agreed within 0.13 meV per atom in nine of ten, but about one magnetic run in fifty ended in another state."}, "notes": ["The moments are spins alone, and a site's is that within a sphere whose radius is about 0.4 of its atom's shortest bond.", "A label such as Mn1 counts that element's sites, in the structure's order.", "In our tests on oxides, the gap in r²SCAN with a U missed measured ones by 0.5 eV on average, and was about as often too wide as too narrow."], "caution": "Some of these results are doubtful; see the notes after them.", "structure": {"cell": {"a": 5.184, "b": 5.858, "c": 6.398, "alpha": 104.52, "beta": 95.29, "gamma": 110.15}, "sites": [["Li", "1a", 0, 0, 0], ["Li", "1c", 0, 0.5, 0], ["Li", "2i", 0.214, 0.3952, 0.4016], ["Li", "2i", 0.3883, 0.7941, 0.8104], ["Mn", "2i", 0.1985, 0.8951, 0.3988], ["Mn", "2i", 0.4008, 0.2998, 0.8017], ["O", "2i", 0.1182, 0.4179, 0.7047], ["O", "2i", 0.1222, 0.9598, 0.7003], ["O", "2i", 0.3251, 0.8373, 0.1261], ["O", "2i", 0.3267, 0.36, 0.092], ["O", "2i", 0.4792, 0.2438, 0.5123]], "relaxed_in": "r²SCAN+U (U = 1.7 eV on Mn)", "starting_structure": "a calculated one from the Alexandria database"}, "values": {"magnetic_order": "antiferromagnetic", "kind_of_order_is_decided_in_this_method": true, "net_moment_μB_per_formula_unit": 0.0, "site_moments_μB": {"Mn1": [3.28, -3.28], "Mn2": [2.63, -2.63], "O2": [0.06, -0.06], "O5": [0.06, -0.06]}, "list_of_orders": [{"order": "the ground state's order (spins opposed in none of the Mn2–Mn2 pairs at 2.80 Å, all of the Mn1–Mn2 pairs at 2.86 Å, none at 2.95 Å, all of the Mn1–Mn1 pairs at 2.98 Å and all at 4.92 Å)", "energy_meV_per_magnetic_atom": -23}, {"order": "spins opposed in none of the Mn2–Mn2 pairs at 2.80 Å, all of the Mn1–Mn2 pairs at 2.86 Å, none at 2.95 Å, all of the Mn1–Mn1 pairs at 2.98 Å and none at 4.92 Å", "energy_meV_per_magnetic_atom": -22}, {"order": "spins opposed in all of the Mn2–Mn2 pairs at 2.80 Å, all of the Mn1–Mn2 pairs at 2.86 Å, none at 2.95 Å, all of the Mn1–Mn1 pairs at 2.98 Å and all at 4.92 Å", "energy_meV_per_magnetic_atom": -21}, {"order": "parallel spins", "energy_meV_per_magnetic_atom": 0}]}, "ground_state": {"method": "r²SCAN+U", "program": "dft", "energy_above_hull_meV_per_atom": 30}, "notes_on_the_results": {"notes": ["By their coarse meshes of k-points, the list's energies can be several meV off.", "Spins are parallel out to 2.81 Å, and opposed in all of the Mn1–Mn2 pairs at 2.84 Å and in none at 2.94 Å.", "This is the lowest state found from 34 collinear starts. The list's distances and energies, per Mn, are from rougher runs with fewer k-points, on the structure relaxed from parallel spins. With the two compared states relaxed and with the full k-points, this state lies 24 meV per Mn below parallel spins. The list leaves out further states, from −20 up.", "The electrons with a U may settle in several states, and this is the lowest that a search found in this cell."]}}